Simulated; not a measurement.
{"formula": "Zr5Sn2Ge2", "space_group": "Cmce", "property": "orbital make-up of the electronic states", "method": {"name": "r²SCAN, with Löwdin's projections of the states", "program": "our DFT code", "known_error": "In our tests on 61 crystals, our DFT code and VASP agreed within 0.05 eV on a centre and 1 point on a share nine times in ten, but another choice of orbitals often changes a share by 10 to 60% of itself, and typically moves a centre by 0.1 eV, or by 0.3 for an early metal's d and 0.7 for a metal's p."}, "notes": ["Our DFT code projects the states on free atoms' orbitals, made orthogonal by Löwdin's method, and our own script averages over energy, so counts and shares are approximate.", "A shell's centre is the mean energy of the middle 80% of its filled states, over all its element's atoms, and its marks are the means around their 10% and 90% points. Its count includes its share of the bonds, so a formally empty shell has one too.", "Energies are from the Fermi level, and states are counted down to −17 eV. A shell may have gaps between its marks, so its centre is a mean and needn't be a level. Weight in a distant band can pull a mark far out, and the centre too.", "Densities of states are of both spins, and are converged to about 5%, except beside narrow peaks and in dips. Those at the Fermi level are averaged over about 0.1 eV, so beside a steep edge they take in its tail.", "The rest of the states lies in shells that aren't named, such as most elements' outer s, or in no orbital, as between the atoms. Most metals' empty p shells aren't projected on, so their neighbours' counts and shares take in part of that weight.", "These states are calculated without spin–orbit coupling, which would split Sn 5p."], "values": {"filled_shells": {"Zr 4d": {"electrons_per_atom": 3.1, "centre_eV": -1.88, "lower_mark_eV": -5.6, "upper_mark_eV": -0.3}, "Sn 5s": {"electrons_per_atom": 1.4, "centre_eV": -7.72, "lower_mark_eV": -8.6, "upper_mark_eV": -5.3}, "Sn 5p": {"electrons_per_atom": 3.0, "centre_eV": -2.41, "lower_mark_eV": -4.4, "upper_mark_eV": -1.0}, "Ge 4s": {"electrons_per_atom": 1.3, "centre_eV": -9.1, "lower_mark_eV": -10.4, "upper_mark_eV": -6.6}, "Ge 4p": {"electrons_per_atom": 3.0, "centre_eV": -3.08, "lower_mark_eV": -5.2, "upper_mark_eV": -1.6}}, "states_at_the_fermi_level_per_eV_per_atom": 0.62, "mean_states_per_eV_per_atom_in_ranges_from_the_fermi_level": {"−1.5 to 0 eV": 0.7, "−0.3 to 0 eV": 0.68, "0 to 0.3 eV": 0.58, "0 to 1.5 eV": 0.57}, "shares_at_the_fermi_level_percent": {"Zr 4d": 82, "Sn 5p": 8, "Ge 4p": 3, "Sn 5s": 1, "the rest": 6}, "states_at_the_fermi_level_per_eV_per_atom_of_its_element": {"Zr 4d": 0.92, "Sn 5s": 0.015, "Sn 5p": 0.22, "Ge 4s": 0.009, "Ge 4p": 0.094}}, "structure": {"cell": {"a": 14.331, "b": 7.393, "c": 7.299}, "sites": [["Zr", "4a", 0, 0, 0], ["Zr", "16g", 0.1255, 0.1673, 0.3307], ["Sn", "8d", 0.2108, 0, 0], ["Ge", "8f", 0, 0.13, 0.6297]], "relaxed_in": "r²SCAN", "starting_structure": "a calculated one from the Alexandria database"}, "ground_state": {"method": "r²SCAN", "program": "our DFT code", "energy_above_hull_meV_per_atom": 84, "magnetic_order": "none"}, "notes_on_the_results": {"notes": ["Within 1.5 eV of the Fermi level the density of states, per eV and atom and averaged over about 0.1 eV, is highest (1.01) at −1.25 eV. Within 1.5 eV of the Fermi level it is lowest (0.36) at +0.45 eV."]}, "run_times": {"this_property": ["Our DFT code, r²SCAN single point with density of states (18 atoms, 180 k-points, 900-point k-mesh for the density of states): 3.4 min on 16 vCPUs (Intel Xeon)."]}}